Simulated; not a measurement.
{"formula": "Ce2ScI6", "space_group": "C2/m", "property": "one free layer's structure and bands, and the energy to peel it off the crystal", "method": {"name": "r²SCAN+rVV10, with HSE06 for the gap that is marked so", "program": "dft", "known_error": "Layers with moments or a Hubbard U are all but untested against measurement, and in our tests of r²SCAN+rVV10 on others its exfoliation energies lay within the wide scatter of measurements for three crystals and 35% under the one measurement for a fourth, the gaps of 11 monolayers were on average a fifth narrower than tunnelling spectra give on a substrate (which itself narrows them), and the ionisation energies of three dichalcogenides were within 0.15 eV of the usual values on a substrate, so that with the narrow gaps their affinities came out 0.4 to 0.6 eV too large, while wide-gap BN's ionisation energy was 1.5 eV too small. Those tests were all without HSE06."}, "notes": ["Here k is in the reciprocal vectors of the layer's cell.", "The layer's other figures leave out spin–orbit coupling.", "The free layer keeps the order of spins that it has within the crystal, and no other was tried.", "With f moments and little or no gap, the free layer can settle with other f orbitals filled than the crystal has, which isn't checked directly, and which probably made an exfoliation energy about 75% too large in one test.", "The crystal's spins or orbitals distort it. The bulk structure given here averages that out, but the layer keeps it, and its strain and contacts are counted from the distorted crystal.", "The shortest contact between the crystal's layers is I–I.", "The layer was relaxed with about 14 Å of vacuum between its images, keeping its symmetry, and wasn't tested for distortions or unstable vibrations. Its cell is converged to about 0.3% by its stress, with any steps made between relaxations in fixed cells.", "The space group and the ground state are the bulk crystal's, as are the sizes of the errors in the later notes, though their warnings about the method hold for the layer too.", "The remaining notes are on the crystal's structure and ground state.", "r²SCAN leaves the 4f electron of trivalent Ce at the Fermi level, which can make an insulator a metal. A partly filled 4f shell has several states in r²SCAN, and a calculation can end in one that is up to 0.1 eV per atom above the lowest.", "Beside the open 4f shell of trivalent Ce, Eu or Yb, the gap in r²SCAN+rVV10 usually opens at the 4f levels, and was 4 to 8 times too narrow in our tests on five oxides.", "r²SCAN+rVV10 can choose the wrong magnetic order, or give one to a crystal that really has none."], "caution": "Some of these results are doubtful; see the notes after them.", "structure": {"free_layer": {"layer_group_in_its_standard_setting": "p-1", "cell": {"a": 4.195, "b": 11.314, "gamma": 100.11}, "columns": ["element", "x", "y", "height_Å", "moment_within_its_sphere_μB"], "atoms": [["Ce", 0.316, 0.6411, -0.05, 1.51], ["Ce", 0.684, 0.3589, 0.05, 1.51], ["Sc", 0.0, 0.0, 0.0, 0.6], ["I", 0.7772, 0.5571, -2.323, 0.01], ["I", 0.1084, 0.2106, -1.819, 0.0], ["I", 0.4531, 0.8938, -1.744, 0.0], ["I", 0.5469, 0.1062, 1.744, 0.0], ["I", 0.8916, 0.7894, 1.819, 0.0], ["I", 0.2228, 0.4429, 2.323, 0.01]], "relaxed_in": "r²SCAN+rVV10"}, "bulk_crystal": {"cell": {"a": 16.734, "b": 4.195, "c": 10.487, "beta": 108.58}, "sites": [["Ce", "4i", 0.3184, 0, 0.644], ["Sc", "2a", 0, 0, 0], ["I", "4i", 0.0256, 0, 0.2937], ["I", "4i", 0.324, 0, 0.3386], ["I", "4i", 0.369, 0, 0.9729]], "relaxed_in": "r²SCAN+rVV10", "starting_structure": "a calculated one from the Alexandria database"}}, "values": {"exfoliation_energy_meV_per_Å2": 12.2, "exfoliation_energy_meV_per_atom": 63, "layer_band_gap_eV": 0.22, "layer_gap_is_direct": null, "layer_least_direct_gap_within_one_spin_eV": 0.29, "layer_least_direct_gap_at": "a point near k = (0.24, −0.46)", "layer_band_gap_with_spin_orbit_eV": 0.21, "layer_ionisation_energy_eV": 3.89, "layer_electron_affinity_eV": 3.67, "layer_magnetic_order": "ferromagnetic", "layer_net_moment_μB_per_formula_unit": 5.0, "layer_thickness_between_outermost_nuclei_Å": 4.65, "layer_strain_when_freed_percent": 0.0, "layer_spacing_in_the_crystal_Å": 7.47, "shortest_contact_between_layers_Å": 4.12}, "ground_state": {"method": "r²SCAN+rVV10", "program": "dft", "energy_above_hull_meV_per_atom": 41, "magnetic_order": "ferromagnetic"}, "notes_on_the_results": {"notes": ["The layer's gap comes out indirect, with its valence top at a point near k = (0.24, −0.29) and its conduction bottom at k = (0, 0.5), but by under 0.1 eV, too little for the method to settle.", "In HSE06, by the DFT code, at the same positions and without spin–orbit coupling, the layer's gap is 0.69 eV. That is from a start with the d or f orbitals filled another way, which ends 2 meV per atom below the usual start, with no atom moved. The moments change markedly in HSE06: one on Sc is 0.68 μB and has turned over, against 0.60 μB in r²SCAN+rVV10. The crystal's gap in HSE06 is 0.56 eV.", "In the DFT code's r²SCAN+rVV10, the layer's gap is 0.21 eV with spin–orbit coupling and 0.22 eV without. The gaps alone don't show whether it has inverted the bands. The run with the coupling was started with the spins along the layer's normal.", "A gap from a run that may have left the layer's own state isn't given as a value.", "The f electrons may fill other orbitals in each run with spin–orbit coupling, which isn't checked, so those gaps are less sure.", "The remaining notes are on the crystal's structure and ground state.", "A distortion to a lower symmetry strains the crystal by up to 0.6% and shifts atoms by up to 0.02 Å, which is averaged out in the structure that is given."]}, "run_times": {"this_property": ["r²SCAN+rVV10 single point, 10 runs (spin-polarised): from 13 s (9 atoms, 24 k-points, cell with vacuum) to 1.9 min (18 atoms, 60 k-points) on 16 vCPUs, summing to 12 min.", "r²SCAN+rVV10 relaxation in a fixed cell, 4 runs (18 atoms, 12 k-points, spin-polarised, cell with vacuum, 4 steps): 73 s to 1.9 min each on 16 vCPUs, summing to 5.9 min.", "r²SCAN+rVV10 single point with band energies, 5 runs (9 atoms, spin-polarised, cell with vacuum): from 31 s to 3.0 min (both of those: 24 k-points, bands at 67 k-points) on 16 vCPUs, summing to 7.1 min.", "HSE06 single point with band energies, 3 runs (9 atoms, 10 k-points, spin-polarised, cell with vacuum): from 40 min (bands at 5 k-points) to 60 min (bands at 8 k-points) on 32 vCPUs (Intel Xeon), summing to 2.6 h.", "HSE06 single point with band energies, 4 runs (9 atoms, 24 k-points, spin-polarised): from 32 min (bands at 4 k-points) to 62 min (bands at 14 k-points) on 16 vCPUs, summing to 2.7 h.", "PBEsol+U single point, 4 runs (9 atoms, spin-polarised): from 1.9 min (6 k-points, cell with vacuum) to 17 min (12 k-points) on 4 vCPUs (Intel Xeon), summing to 36 min.", "PBEsol+U single point (9 atoms, 6 k-points, spin-polarised, cell with vacuum): 62 s on 16 vCPUs (Intel Xeon).", "PBEsol+U search for the lowest filling of the orbitals, 2 runs (9 atoms, spin-polarised, light settings): 91 s (12 k-points) and 1.9 min (6 k-points, cell with vacuum) on 4 vCPUs (Intel Xeon).", "PBEsol+U single point, with its SCF unconverged (9 atoms, 12 k-points, spin-polarised): 14 min on 4 vCPUs (Intel Xeon).", "HSE06 single point with band energies, with its SCF unconverged, 2 runs (9 atoms, 24 k-points, bands at 4 k-points, spin-polarised): 75 s to 2.5 min each on 16 vCPUs (AMD EPYC).", "r²SCAN+rVV10+SOC single point with band energies, 2 runs (9 atoms, 16 k-points, cell with vacuum): 68 s (with a search for the band edges over many further k-points) and 2.5 min (bands at 19 k-points) on 16 vCPUs (Intel Xeon).", "Together these used 138 vCPU-hours."]}}